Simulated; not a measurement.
{"subject": "A step of wet etching: the Si–N bond of SiF₃–NHSiH₃, attacked in water by OH⁻, with 1 further water molecule", "context": "The cluster is a free molecule that stands for one site of silicon nitride, with no lattice to hold it. The etchant is met in TMAH, KOH and ammonia baths. Clusters and etchants are crossed systematically, so this needn't be a workable etch, and one step's rate isn't a film's etch rate.", "cluster_smiles": "F[Si:1](F)(F)[NH:2][SiH3]", "etchant_smiles": "[OH-:3]", "numbered_atoms": "1 is the centre, 2 leaves it, and 3 or an atom like it attacks. Protons on N, O, S and halogens are free to move, so the names are of the starting forms.", "total_charge": -1, "method": {"search": "A learned potential (OrbMol-v2), with a correction for the solvent that we fitted to DFT, searched at random for the complexes, intermediates and saddles, with protons passing directly or by way of the other molecules. It kept only paths on which the named etchant breaks the named bond, though a water may bind the centre too, and which leave the cluster's other bonds whole. So an attack by another of the molecules, on another bond or on a capping group may be faster. Most of that search ran on a quicker network that we taught to copy the potential, which then refined the lowest. All structures are closed shells, so no path by way of radicals, or of the solid's own electrons and holes, was searched.", "structures_and_vibrations": "B3LYP-D4 in PySCF, in a C-PCM continuum of water with SMD's radii (but at least 2 Å for metals), then converged the lowest candidates, followed each saddle downhill to both its ends by relaxations in short steps, and gave the vibrations, by differences of its forces. Its basis is def2-SVP on H to F, and def2-TZVP on heavier atoms without the main groups' f functions, with diffuse functions on N, chalcogens and halogens. Every structure, vibration and energy here is from DFT or beyond. ", "energies": "Final energies are single points by PySCF, in the def2-TZVPD basis with density fitting, in SMD's continuum of water at 25 °C, with SMD18's radii for Br and I and at least 2 Å for each metal. Elements past Kr have def2's scalar-relativistic core potentials, and there is no other relativity, no spin–orbit coupling and no counterpoise correction. The second continuum is C-PCM, with 1.2 times the van der Waals radii (1.32 Å for H, and at least 2.4 Å for metals) and no surface tensions. The values in a vacuum are on the same structures. There most ions with two or more negative charges don't bind their last electrons, which only the basis holds in. CCSD(T) is a composite estimate of its basis limit in a vacuum, with ωB97M-V's solvation energy added: Hartree–Fock in quadruple zeta, MP2's correlation extrapolated from triple and quadruple zeta (both by PySCF), and Psi4's DLPNO-CCSD(T) less its local MP2 in triple zeta, with its normal cut-offs, but for a tight one on pairs and looser ones on triples. The bases are jun-cc-pV(n+d)Z for H, B to F and Al to Cl, cc-pwCVnZ for the d block, and aug-cc-pwCVnZ less its highest diffuse shell for the heavier p block, with core potentials from Cu on. The d block's outer cores and the heavier p block's d shells are correlated, and other cores are frozen. On 14 small reactions of ours, the local approximation was 0.014 eV (0.6% of their mean size) from canonical CCSD(T) on average, and at most 0.04 eV (3%), and bound every complex a little too weakly.", "charges_and_bond_orders": "Charges, Wiberg's bond orders (both in intrinsic atomic orbitals) and frontier levels are ωB97M-V's in SMD. Atoms are numbered by their lines in that point's own structure, and angles are in degrees.", "free_energies": "A free energy adds to each method's energy the zero-point and thermal terms of a rigid rotor and harmonic oscillator, with Grimme's free-rotor entropy for soft modes, at 1 mol/L. Each state is the lowest arrangement that was found for it, with no symmetry number or entropy of conformers, so values are for one bond. Changes of conformer and of hydrogen bonds, the moves of protons away from an intermediate's centre or within the reactants' and products' complexes, and a metal's uptake of water are all taken to be fast.", "barriers_and_rates": "The barrier is the largest rise in free energy along the path, from the separate reactants, their complex, or any intermediate that is reached before that rise's top. B3LYP-D4, with estimated thermal terms, judges which minima off the path are so reached. But where such a minimum seemed deep enough to raise the barrier, and its way in lay within about 30 kJ/mol of that top, ωB97M-V at 25 °C settles it for all methods. Every method's barrier is along the path that is lowest by ωB97M-V, which needn't be its own lowest. Rates are Eyring's, with no tunnelling or recrossing. The continuum is that of pure water at 25 °C at every temperature, which is a rough stand-in for a hot or concentrated bath, and its own entropy is counted in the energy. Bringing molecules together costs a gas's entropy here, so a barrier from the separate reactants probably grows too fast with temperature, by roughly 15 kJ/mol in 100 K, and these rates give no reliable activation energy."}, "known_errors": "These calculations missed their check against measurements, in every method. On 31 measured rates of molecules in water, ωB97M-V's barriers are 13 kJ/mol (17%) off on average, which is over a hundredfold in rate. It orders 49 of 53 clearly different pairs of molecules' rates rightly, but its differences are about as far off as the measured ones are large. Against 19 etch rates of Si, Ge and their compounds, each taken as one site's barrier, it's 27 kJ/mol (30%) off, and orders only 16 of 21 clear pairs rightly, so it doesn't predict selectivities. Its 22 activation energies are 30 kJ/mol (51%) too low on average. No molecule tested an oxidation, fluoride's attack on Si, or any bond of Si or Ge but Si–O, and nothing tested HfO₂, ZrO₂, a low-k film or any III–V compound but AlN. For Si–N bonds, ωB97M-V's barriers are 38 kJ/mol (40%) too low on average against six etch rates of silicon nitride, and they wrongly make it faster than silica in dilute HF. The continuum alone hydrates a small ion too weakly, so with few waters the separate reactants lie too high, by tens of kJ/mol where there are none, and the levels above them are too low. The barrier can still be much higher, with so little water to carry a proton or hydrate the group that leaves. Water's own path also runs in such a bath, so a barrier above water's doesn't mean that this etchant slows the step. In our own tests, three new searches in place of the one, with an earlier and less thorough way of following them up, moved 102 barriers by 4 kJ/mol (6%) on average, 13 of them by over 10, and by at most 26. Converging and vibrating the structures again in a triple-zeta basis on every atom moved 21 smaller cases' barriers by 1.2 kJ/mol (1.4%) on average, and by at most 4. The forces leave out the grid's response. Adding it, on a finer grid, moved 34 structures' free energies by 0.3 kJ/mol on average (0.4% of a typical barrier), and by at most 3.", "separate_reactants": {"about": "The zero of every level is the cluster alone at 1 mol/L, and the etchant together with its waters at 1 mol/L, each in the continuum.", "cluster": {"centre": "Si2", "centre's_charge": 2.09, "centre's_neighbours": [{"atoms": "Si2–N5", "group": "NH(Si), which leaves", "length_ang": 1.665, "bond_order": 0.86, "charge": -1.22, "hydrogen_bonds_accepted": 0}, {"atoms": "Si2–F1", "group": "F", "length_ang": 1.595, "bond_order": 0.65, "charge": -0.57, "hydrogen_bonds_accepted": 0, "angle_from_the_leaving_atom": 115}, {"atoms": "Si2–F3", "group": "F", "length_ang": 1.59, "bond_order": 0.65, "charge": -0.57, "hydrogen_bonds_accepted": 0, "angle_from_the_leaving_atom": 111}, {"atoms": "Si2–F4", "group": "F", "length_ang": 1.592, "bond_order": 0.65, "charge": -0.57, "hydrogen_bonds_accepted": 0, "angle_from_the_leaving_atom": 113}], "highest_filled_eV": -10.574, "lowest_empty_eV": 0.729, "imaginary_modes_counted_as_real_per_cm": ["52i"]}, "etchant_with_its_waters": {"molecules": "OH⁻ + H₂O", "highest_filled_eV": -9.357}}, "mechanism": "associative: the centre takes a new group, and the bond breaks afterwards", "lowest_path_found": [{"point": "the reactants' complex", "molecules": "Si₂H₃NF₃⁻ + 2 H₂O", "free_energy_at_25_C_kJ_per_mol": {"ωB97M-V": -25.6, "PBE0-D3(BJ)": -28.4, "r²SCAN-D4": -29.0, "LC-ωPBE-D3(BJ)": -22.1, "CCSD(T)": -28.2, "ωB97M-V in C-PCM": -39.9}, "energy_without_thermal_terms_by_ωB97M-V_kJ_per_mol": -69.3, "centre": "Si2", "centre's_charge": 1.98, "centre's_neighbours": [{"atoms": "Si2–N5", "group": "N(Si), which leaves", "length_ang": 1.618, "bond_order": 1.07, "charge": -1.4, "hydrogen_bonds_accepted": 2}, {"atoms": "Si2–F1", "group": "F", "length_ang": 1.617, "bond_order": 0.61, "charge": -0.59, "hydrogen_bonds_accepted": 0, "angle_from_the_leaving_atom": 118}, {"atoms": "Si2–F3", "group": "F", "length_ang": 1.617, "bond_order": 0.61, "charge": -0.59, "hydrogen_bonds_accepted": 0, "angle_from_the_leaving_atom": 117}, {"atoms": "Si2–F4", "group": "F", "length_ang": 1.613, "bond_order": 0.61, "charge": -0.59, "hydrogen_bonds_accepted": 0, "angle_from_the_leaving_atom": 113}]}, {"point": "saddle 1", "what": "Between the two ends of its descents, Si2–O7 forms, H13 moves from O8 to N5 and H15 moves from O7 to O8.", "unstable_mode_per_cm": "67i", "that_mode_mostly_changes": ["Si2–O7"], "free_energy_at_25_C_kJ_per_mol": {"ωB97M-V": 16.7, "PBE0-D3(BJ)": 16.0, "r²SCAN-D4": 9.5, "LC-ωPBE-D3(BJ)": 21.6, "CCSD(T)": 19.7, "ωB97M-V in C-PCM": 5.0}, "energy_without_thermal_terms_by_ωB97M-V_kJ_per_mol": -32.4, "centre": "Si2", "centre's_charge": 2.04, "centre's_neighbours": [{"atoms": "Si2–N5", "group": "NH(Si), which leaves", "length_ang": 1.658, "bond_order": 0.9, "charge": -1.25, "hydrogen_bonds_accepted": 0}, {"atoms": "Si2–F1", "group": "F", "length_ang": 1.598, "bond_order": 0.64, "charge": -0.58, "hydrogen_bonds_accepted": 0, "angle_from_the_leaving_atom": 118}, {"atoms": "Si2–F3", "group": "F", "length_ang": 1.599, "bond_order": 0.64, "charge": -0.57, "hydrogen_bonds_accepted": 0, "angle_from_the_leaving_atom": 118}, {"atoms": "Si2–F4", "group": "F", "length_ang": 1.613, "bond_order": 0.62, "charge": -0.59, "hydrogen_bonds_accepted": 0, "angle_from_the_leaving_atom": 107}, {"atoms": "Si2–O7", "group": "OH₂", "length_ang": 2.92, "bond_order": 0.07, "charge": -0.86, "hydrogen_bonds_accepted": 0, "angle_from_the_leaving_atom": 81}], "other_changing_bonds": [{"atoms": "N5–H13", "length_ang": 1.077, "bond_order": 0.69}, {"atoms": "O7–H15", "length_ang": 1.029, "bond_order": 0.66}, {"atoms": "O8–H15", "length_ang": 1.538, "bond_order": 0.21}]}, {"point": "intermediate 1", "what": "an adduct", "molecules": "Si₂H₅NOF₃⁻ + H₂O", "free_energy_at_25_C_kJ_per_mol": {"ωB97M-V": -105.6, "PBE0-D3(BJ)": -98.8, "r²SCAN-D4": -103.2, "LC-ωPBE-D3(BJ)": -104.2, "CCSD(T)": -102.0, "ωB97M-V in C-PCM": -125.2}, "energy_without_thermal_terms_by_ωB97M-V_kJ_per_mol": -163.5, "centre": "Si2", "centre's_charge": 1.96, "centre's_neighbours": [{"atoms": "Si2–N5", "group": "NH(Si), which leaves", "length_ang": 1.725, "bond_order": 0.75, "charge": -1.2, "hydrogen_bonds_accepted": 0}, {"atoms": "Si2–F1", "group": "F", "length_ang": 1.704, "bond_order": 0.49, "charge": -0.66, "hydrogen_bonds_accepted": 0, "angle_from_the_leaving_atom": 92}, {"atoms": "Si2–F3", "group": "F", "length_ang": 1.733, "bond_order": 0.47, "charge": -0.65, "hydrogen_bonds_accepted": 0, "angle_from_the_leaving_atom": 90}, {"atoms": "Si2–F4", "group": "F", "length_ang": 1.652, "bond_order": 0.58, "charge": -0.61, "hydrogen_bonds_accepted": 0, "angle_from_the_leaving_atom": 120}, {"atoms": "Si2–O7", "group": "OH", "length_ang": 1.686, "bond_order": 0.67, "charge": -0.89, "hydrogen_bonds_accepted": 1, "angle_from_the_leaving_atom": 125}]}, {"point": "saddle 2", "what": "Between the two ends of its descents, Si2–N5 breaks, H9 moves from O8 to N5 and H14 moves from O7 to O8.", "unstable_mode_per_cm": "522i", "that_mode_mostly_changes": ["O8–H9", "N5–H9"], "free_energy_at_25_C_kJ_per_mol": {"ωB97M-V": -30.7, "PBE0-D3(BJ)": -35.4, "r²SCAN-D4": -43.6, "LC-ωPBE-D3(BJ)": -33.5, "CCSD(T)": -26.0, "ωB97M-V in C-PCM": -45.7}, "energy_without_thermal_terms_by_ωB97M-V_kJ_per_mol": -86.8, "centre": "Si2", "centre's_charge": 1.98, "centre's_neighbours": [{"atoms": "Si2–N5", "group": "NH₂(Si), which leaves", "length_ang": 1.933, "bond_order": 0.49, "charge": -1.03, "hydrogen_bonds_accepted": 0}, {"atoms": "Si2–F1", "group": "F", "length_ang": 1.647, "bond_order": 0.58, "charge": -0.61, "hydrogen_bonds_accepted": 0, "angle_from_the_leaving_atom": 88}, {"atoms": "Si2–F3", "group": "F", "length_ang": 1.649, "bond_order": 0.56, "charge": -0.6, "hydrogen_bonds_accepted": 0, "angle_from_the_leaving_atom": 88}, {"atoms": "Si2–F4", "group": "F", "length_ang": 1.688, "bond_order": 0.53, "charge": -0.64, "hydrogen_bonds_accepted": 0, "angle_from_the_leaving_atom": 175}, {"atoms": "Si2–O7", "group": "OH", "length_ang": 1.641, "bond_order": 0.78, "charge": -0.96, "hydrogen_bonds_accepted": 0, "angle_from_the_leaving_atom": 93}], "other_changing_bonds": [{"atoms": "N5–H9", "length_ang": 1.182, "bond_order": 0.55}, {"atoms": "O8–H9", "length_ang": 1.364, "bond_order": 0.31}, {"atoms": "O8–H14", "length_ang": 1.616, "bond_order": 0.16}]}, {"point": "the products' complex", "molecules": "SiH₂O₂F₃⁻ + SiH₅N", "free_energy_at_25_C_kJ_per_mol": {"ωB97M-V": -120.8, "PBE0-D3(BJ)": -113.5, "r²SCAN-D4": -121.4, "LC-ωPBE-D3(BJ)": -117.7, "CCSD(T)": -117.2, "ωB97M-V in C-PCM": -138.5}, "energy_without_thermal_terms_by_ωB97M-V_kJ_per_mol": -185.0, "centre": "Si2", "centre's_charge": 1.99, "centre's_neighbours": [{"atoms": "Si2–N5", "group": "NH₂(Si), which leaves", "length_ang": 3.967, "bond_order": 0, "charge": -1.01, "hydrogen_bonds_accepted": 1}, {"atoms": "Si2–F1", "group": "F", "length_ang": 1.709, "bond_order": 0.49, "charge": -0.65, "hydrogen_bonds_accepted": 0}, {"atoms": "Si2–F3", "group": "F", "length_ang": 1.721, "bond_order": 0.49, "charge": -0.67, "hydrogen_bonds_accepted": 0}, {"atoms": "Si2–F4", "group": "F", "length_ang": 1.653, "bond_order": 0.57, "charge": -0.62, "hydrogen_bonds_accepted": 0}, {"atoms": "Si2–O7", "group": "OH", "length_ang": 1.677, "bond_order": 0.69, "charge": -0.94, "hydrogen_bonds_accepted": 0}, {"atoms": "Si2–O8", "group": "OH", "length_ang": 1.657, "bond_order": 0.73, "charge": -0.95, "hydrogen_bonds_accepted": 0}]}], "barrier": {"at_25_C_kJ_per_mol": {"ωB97M-V": 74.9, "PBE0-D3(BJ)": 63.4, "r²SCAN-D4": 59.6, "LC-ωPBE-D3(BJ)": 70.7, "CCSD(T)": 76.0, "ωB97M-V in C-PCM": 79.5}, "range_over_the_methods_kJ_per_mol": 19.9, "that_range_as_percent_of_ωB97M-V's_barrier": 27, "by_ωB97M-V_it_runs": "from intermediate 1 to saddle 2", "its_parts_by_ωB97M-V_kJ_per_mol": {"energy_in_a_vacuum": 91.7, "the_continuum": -15.0, "zero_point_energy": -7.5, "thermal_enthalpy": -4.7, "minus_T_times_entropy": 10.4}, "the_same_rise_by_the_structures'_B3LYP-D4_kJ_per_mol": 72.3}, "rates": [{"celsius": 25, "barrier_by_ωB97M-V_kJ_per_mol": 74.9, "log10_of_the_rate_per_second_with_1_mol_per_L_of_etchant": {"ωB97M-V": -0.3, "PBE0-D3(BJ)": 1.7, "r²SCAN-D4": 2.4, "LC-ωPBE-D3(BJ)": 0.4, "CCSD(T)": -0.5, "ωB97M-V in C-PCM": -1.1}}, {"celsius": 80, "barrier_by_ωB97M-V_kJ_per_mol": 76.4, "log10_of_the_rate_per_second_with_1_mol_per_L_of_etchant": {"ωB97M-V": 1.6, "PBE0-D3(BJ)": 3.3, "r²SCAN-D4": 3.8, "LC-ωPBE-D3(BJ)": 2.2, "CCSD(T)": 1.4, "ωB97M-V in C-PCM": 0.9}}], "net_reaction": {"about": "That bond's reaction with the neutral reagent, between separate molecules in the continuum with no explicit water, each at 1 mol/L but for water, which is pure. Against eight measured equilibria, ωB97M-V's net reactions are 28 kJ/mol (109%) too favourable for the four in which HF replaces a borate's OH, and 6 (47%) off on average for the rest.", "smiles": "F[Si](F)(F)N[SiH3] + O >> N[SiH3] + O[Si](F)(F)F", "free_energy_at_25_C_kJ_per_mol": {"ωB97M-V": -30.4, "PBE0-D3(BJ)": -28.5, "r²SCAN-D4": -34.3, "LC-ωPBE-D3(BJ)": -26.5, "CCSD(T)": -30.7, "ωB97M-V in C-PCM": -35.9}, "energy_without_thermal_terms_by_ωB97M-V_kJ_per_mol": -14.7}, "other_saddles_or_held_points": {"about": "These are the structures' own B3LYP-D4 energies, with no thermal terms, above the reactants' complex. None is on the paths above.", "list": [{"between": ["the products' complex", "an adduct"], "is_a_saddle": true, "energy_kJ_per_mol": -63.9, "changing_bonds_ang": ["Si–N 2.71"]}, {"between": ["the products' complex", "an adduct"], "is_a_saddle": true, "energy_kJ_per_mol": -35.7, "changing_bonds_ang": ["Si–N 2.21"]}, {"between": ["intermediate 1", "an adduct"], "is_a_saddle": true, "energy_kJ_per_mol": 10.1, "changing_bonds_ang": ["Si–O 2.00", "N–H 1.33", "O–H 1.19"]}]}, "starts_in_the_search": 11148, "series": ["Si–NHSiH₃, with NH₂ or F on the centre, in which what changes is the number of F groups on the centre", "Si–NHSiH₃, with OH or F on the centre, in which what changes is the number of F groups on the centre", "SiF–NHSiH₃, with F or NHSiH₃ on the centre, in which what changes is the number of NHSiH₃ groups on the centre", "SiF₃ bound to N, in which what changes is the group that leaves", "SiF₃ bound to SiH₃ through a bridge, in which what changes is the bridge", "SiF₃–NHSiH₃ with each etchant"], "structures_ang": {"the separate cluster": ["F -2.493 -0.786 0.443", "Si -0.960 -1.150 0.191", "F -0.866 -1.523 -1.352", "F -0.737 -2.488 1.025", "N 0.131 0.044 0.590", "Si 0.981 1.204 -0.412", "H 0.312 0.137 1.595", "H 0.671 2.580 0.040", "H 0.517 0.998 -1.800", "H 2.444 0.985 -0.320"], "the reactants' complex": ["F 0.244 0.267 3.057", "Si 0.911 0.196 1.586", "F 2.242 -0.677 1.872", "F 1.513 1.680 1.400", "N -0.032 -0.272 0.357", "Si -1.075 -1.574 0.073", "O -1.305 2.005 -0.726", "O 1.452 0.110 -2.020", "H -0.848 1.211 -0.339", "H -0.388 -2.902 0.021", "H -2.158 -1.718 1.094", "H -1.757 -1.409 -1.242", "H -0.846 2.161 -1.565", "H 1.116 0.942 -2.385", "H 0.929 -0.020 -1.184"], "saddle 1": ["F 0.524 1.244 -2.212", "Si 0.299 1.405 -0.637", "F -0.995 2.329 -0.466", "F 1.492 2.403 -0.212", "N 0.433 0.052 0.311", "Si 1.607 -0.274 1.549", "O -1.987 -0.104 -1.647", "O -1.384 -1.927 0.045", "H -2.747 0.367 -1.276", "H 2.995 -0.115 1.046", "H 1.400 -1.674 1.986", "H 1.453 0.625 2.723", "H -0.276 -0.750 0.189", "H -1.000 -2.696 -0.401", "H -1.814 -0.884 -1.000"], "intermediate 1": ["F -1.756 1.015 0.900", "Si -0.097 1.044 0.511", "F 1.589 1.136 0.117", "F 0.129 2.266 1.599", "N 0.114 -0.600 0.988", "Si 1.566 -1.532 0.940", "O -0.501 1.544 -1.047", "O -2.475 0.189 -2.419", "H -0.719 -1.083 1.320", "H 2.136 -1.673 -0.426", "H 2.643 -1.003 1.818", "H 1.222 -2.897 1.426", "H 0.269 1.674 -1.620", "H -2.347 -0.744 -2.190", "H -1.773 0.665 -1.917"], "saddle 2": ["F 0.742 -2.353 -0.377", "Si 1.035 -1.038 0.570", "F 0.123 -0.858 1.932", "F 2.145 -1.952 1.455", "N -0.360 -0.122 -0.405", "Si -1.952 0.154 0.327", "O 2.171 0.079 0.177", "O 0.866 2.026 -0.954", "H 0.105 0.920 -0.712", "H -2.536 -1.101 0.850", "H -1.810 1.157 1.403", "H -2.843 0.693 -0.730", "H -0.479 -0.597 -1.307", "H 1.822 0.892 -0.314", "H 0.968 2.101 -1.914"], "the products' complex": ["F 1.266 0.677 -0.200", "Si 1.826 -0.799 0.455", "F 2.468 -2.276 1.062", "F 2.520 -1.147 -1.005", "N -2.010 0.133 0.063", "Si -1.788 1.265 -1.245", "O 2.725 0.076 1.568", "O 0.290 -1.352 0.741", "H -2.327 0.541 0.945", "H -3.069 1.744 -1.837", "H -1.021 0.602 -2.325", "H -1.060 2.440 -0.718", "H -2.613 -0.668 -0.143", "H -0.452 -0.746 0.482", "H 3.244 -0.490 2.157"]}, "run_times": ["search by a learned potential (OrbMol-v2) plus a model of solvation (15 atoms): 977 s on 16 vCPUs (AMD EPYC).", "convergence of saddles, with the descents to their ends, by B3LYP-D4 in C-PCM water, in PySCF, 6 runs (15 atoms): 237 to 402 s each on 4 vCPUs (AMD EPYC).", "relaxation of the lowest candidates by B3LYP-D4 in C-PCM water, in PySCF, 8 runs (3 to 15 atoms): 16 to 292 s each on 4 vCPUs (AMD EPYC).", "vibrations by B3LYP-D4 in C-PCM water, in PySCF, 5 runs (15 atoms): 132 to 194 s each on 16 vCPUs (AMD EPYC).", "def2-TZVPD single points in PySCF, in four functionals in SMD water, and in ωB97M-V also in C-PCM and a vacuum, 11 runs (3 to 15 atoms): 18 to 297 s each on 4 vCPUs (AMD EPYC).", "search by a learned potential (OrbMol-v2) plus a model of solvation, 5 runs (3 to 10 atoms): 10 to 234 s each on 4 vCPUs (AMD EPYC).", "vibrations by B3LYP-D4 in C-PCM water, in PySCF, 5 runs (3 to 10 atoms): 7 to 110 s each on 4 vCPUs (AMD EPYC)."]}